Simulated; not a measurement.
{"formula": "YMg12", "space_group": "I4/mmm", "property": "optical response and colour of a metal", "method": {"name": "r²SCAN", "program": "dft", "known_error": "In our tests on 21 metals, its reflectance near 633 nm missed the measured one by 4 percentage points in the median, but by 19 to 28 in copper, TiN and AuAl₂, and in an earlier test by 38 in VN."}, "notes": ["The spectrum is that of independent particles, without local fields or spin–orbit coupling. The free electrons' damping isn't calculated, but taken as 0.1 eV. The transitions between bands are smeared by 0.1 eV, and their lifetimes, which would smooth peaks and dips, are left out.", "A reflectance is a flat surface's at normal incidence, and the colour is that of its mirror reflection in daylight. They and ε are means over polarisations. The film is free-standing and has that mean ε, and the sunlight is AM1.5G. The sphere is far smaller than the wavelength, and a value for a range is a mean over photon energy.", "The lowest plasmon is taken as the first energy at which ε₁ rises through zero with an ε₂ under 2, or under 5 if that zero is sharp. The strongest peak of energy loss can lie far higher. Over 8 eV ε₁ often grazes zero, so the plasmon can be many eV wide, and another zero could have counted. Its energy hasn't been tested against measurement."], "structure": {"cell": {"a": 10.218, "c": 5.869}, "sites": [["Y", "2a", 0, 0, 0], ["Mg", "8f", 0.25, 0.25, 0.25], ["Mg", "8i", 0.3511, 0, 0], ["Mg", "8j", 0.2892, 0.5, 0]], "relaxed_in": "r²SCAN", "starting_structure": "a calculated one from the Alexandria database"}, "values": {"unscreened_plasma_energy_of_free_electrons_eV": 4.55, "least_unscreened_plasma_energy_over_polarisations_eV": 4.05, "polarisation_of_plasmon_and_onset": "along c", "lowest_plasmon_eV": 10.91, "interband_onset_eV": null, "reflectance_percent": {"450 nm": 82, "550 nm": 80, "633 nm": 80, "650 nm": 80}, "permittivity_at_633_nm": {"ε1": -26, "ε2": 21}, "interband_ε2": {"0.5 eV": 110, "0.75 eV": 67, "1 eV": 56, "1.25 eV": 56, "1.5 eV": 45, "2 eV": 20, "3 eV": 5.1, "5 eV": 1.1}, "plasmonic_quality_−ε1/ε2_at_633_nm": 1.2, "colour_CIELAB": {"L*": 92, "a*": 0, "b*": -2, "C*": 2}, "sunlight_absorbed_by_an_opaque_piece_percent": 21, "daylight_through_a_10_nm_film_percent": 18, "width_of_hyperbolic_range_eV": 0.0, "absorption_of_a_small_sphere_in_water_um2_per_um3": {"400 to 700 nm": 8.4, "700 to 1350 nm": 2.4}, "mean_interband_ε2_from_800_to_2500_nm": 63}, "ground_state": {"method": "r²SCAN", "program": "dft", "energy_above_hull_meV_per_atom": 7, "magnetic_order": "none"}, "notes_on_the_results": {"notes": ["The free electrons' plasma energy is 4.55 eV (4.0 across c and 5.4 along c). The plasmon is given for light polarised along c, where the crystal conducts best. With the transitions between bands, the lowest plasmon lies at 10.91 eV, where that polarisation's ε₁ rises through zero and ε₂, with the free electrons' part, is 0.07.", "For light polarised along c, the ε₂ of the transitions between bands is already over 1 at 0.3 eV, the lowest energy that is looked at, so no onset is given. A clear window, in which it stays under 1 just above the plasmon, is looked for only where the plasmon lies under 5 eV.", "The absorption of a small sphere of it in water has no strong, clear peak between 0.5 and 5 eV, but rises to 330 μm² per μm³ by 5 eV. The sphere's plasmon needs ε₁ near −3.5 and a small ε₂."]}, "run_times": {"this_property": ["r²SCAN single point with independent-particle optics (13 atoms, 180 k-points, 90-point k-mesh for the optics, 159 bands, k·p interpolation between the k-points): 73 s on 4 vCPUs (AMD EPYC)."]}}